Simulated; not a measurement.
{"formula": "As2Se2S", "space_group": "C2/m", "property": "vacancy", "of": {"defect": "S vacancy", "charge": 0}, "method": {"name": "r²SCAN+rVV10 supercell, relaxed in a fixed cell", "program": "dft", "known_error": "In 25 pure metals the vacancy's energy was 0.3 eV from the measured one on average and up to 1.1 eV off, and five vacancies other than O's in compounds with a gap were 0.2 to 1.1 eV too low; no alloy or metallic compound was checked, and of magnetic compounds only two oxides, whose O vacancies were 0.3 and 0.9 eV too high."}, "notes": ["It is in a supercell of 60 atoms that repeats every 11.0 Å.", "In the compound the chemical potential of S is at most its element's, and wherever it is lower, the vacancy costs less by as much.", "Only the neutral defect was calculated, though in a crystal with a gap a charged one may cost less."], "caution": "The crystal's structure or ground state is in some doubt; see the notes after the results.", "structure": {"cell": {"a": 13.73, "b": 3.672, "c": 9.455, "beta": 95.85}, "sites": [["As", "4i", 0.1076, 0, 0.4223], ["As", "4i", 0.2938, 0, 0.8689], ["Se", "4i", 0.2672, 0, 0.3302], ["Se", "4i", 0.4758, 0, 0.7204], ["S", "4i", 0.1431, 0, 0.9568]], "relaxed_in": "r²SCAN+rVV10", "starting_structure": "a calculated one, made by putting other elements into a structure from the Materials Project or the Crystallography Open Database and relaxing it with the learned potential PET-OMat"}, "values": {"formation_energy_with_its_atom_put_in_its_element_eV": 1.17, "the_same_with_no_atom_moved_eV": 1.61, "element_as": "orthorhombic S₈ (space group Fddd)", "change_of_net_moment_muB": 0.0}, "ground_state": {"method": "r²SCAN+rVV10", "program": "dft", "energy_above_hull_meV_per_atom": 36, "magnetic_order": "none"}, "notes_on_the_results": {"notes": ["Relaxing moves the nearest atoms: 3 As by between 0.22 Å inwards and 0.01 Å outwards. The distances that shorten by 0.4 Å or more, to under 3.6 Å, are 2 As–As from 3.40 to 2.98 Å.", "The crystal's gap in r²SCAN+rVV10 is 0.78 eV, and the vacancy leaves no level deep in it, and no free electrons or holes. Its filled levels lie in the valence band or near it, so any electrons that it frees lie that low, which doesn't rule out a deep donor.", "A learned potential (PET-OMat) gave DFT its first guess, and found no other low minimum by pushing the atoms around this vacancy. From the undistorted crystal, DFT reached the same energy.", "The remaining notes are on the crystal's structure and ground state.", "Another structure of this formula, one from our own calculations in space group P1, whose strongest bonds, judged by their lengths, form layers, lies 34 meV per atom below the crystal.", "At its size, the gap in r²SCAN+rVV10 is typically 20 to 40% too narrow, by our tests, and can be under half the real one."]}, "run_times": {"this_property": ["The learned potential PET-OMat, relaxations of a supercell with a vacancy (59 atoms, 1 defect position): 41 s on 16 vCPUs (AMD EPYC).", "r²SCAN+rVV10 relaxation in a fixed cell, 3 runs (8 k-points): from 67 s (60 atoms, 7 steps) to 81 s (59 atoms, 8 steps) on 16 vCPUs (Intel Xeon), summing to 3.6 min.", "r²SCAN+rVV10 single point, 6 runs (59 atoms): from 33 s (8 k-points) to 1.7 min (30 k-points) on 16 vCPUs (Intel Xeon), summing to 6.4 min.", "r²SCAN+rVV10 single point, 2 runs (10 atoms): 16 s (48 k-points) and 25 s (180 k-points) on 4 vCPUs (Intel Xeon Platinum 8259CL).", "Together these used 2.9 vCPU-hours.", "Its runs, timed or not, include those on the perfect crystal, but not any shared ones behind its element's energy."]}}